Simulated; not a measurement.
{"formula": "CaCrB3O7", "space_group": "Cmme", "property": "infrared spectrum", "method": {"name": "r²SCAN+U (U = 1 eV on Cr), from the harmonic vibrations at Γ and the Born charges, with those charges from Berry phases, and with the electronic permittivity in HSE06", "program": "dft", "known_error": "In our tests of r²SCAN on 200 measured infrared and Raman lines of 41 crystals, half of the frequencies were within 1.6% and nine in ten within 7%, soft ones worst, but no intensity was compared with a measurement; none of those tests was on a magnet."}, "notes": ["In our tests HSE06's electronic permittivity was 5% below the measured one in MnO, and 7 to 25% below PBEsol+U's in four oxides.", "By symmetry, the optical modes are 8Ag + 6B1g + 7B2g + 9B3g, seen in Raman spectra alone; 12B1u + 11B2u + 9B3u, seen in infrared spectra alone; and 7Au, seen in neither.", "Only a few kinds of bond are examined in naming a mode's motion, so it may also stretch others.", "The lines are at their harmonic, transverse frequencies. Stability away from Γ wasn't calculated. Intensities are areas, averaged over directions and for a mole of the formula as it's written. A relative one has the largest as 100, and is null where symmetry forbids the line. Brackets give the direction of the field that is absorbed. Only the main shares of the kinetic energy are given.", "The remaining notes are on the crystal's structure and ground state.", "In our tests on oxides, the gap in r²SCAN with a U missed measured ones by 0.5 eV on average, and was about as often too wide as too narrow.", "r²SCAN+U can choose the wrong magnetic order, or give one to a crystal that really has none."], "caution": "The crystal's structure or ground state is in some doubt; see the notes after the results.", "values": {"infrared_active_lines": 32, "strongest_line_cm-1": 1208, "its_intensity_km_per_mol": 2915, "total_intensity_km_per_mol": 11457, "highest_polar_longitudinal_frequency_cm-1": 1386, "lines": [{"frequency_cm-1": 104, "symmetry": "B3u (∥ a)", "relative_intensity": 4, "raman_active": false, "kinetic_energy": "Ca 91%"}, {"frequency_cm-1": 137, "symmetry": "Au", "relative_intensity": null, "raman_active": false, "kinetic_energy": "Ca 96%"}, {"frequency_cm-1": 144, "symmetry": "B1u (∥ c)", "relative_intensity": 2, "raman_active": false, "kinetic_energy": "Ca 86%"}, {"frequency_cm-1": 148, "symmetry": "B2g", "relative_intensity": null, "raman_active": true, "kinetic_energy": "O 84%, B 16%"}, {"frequency_cm-1": 174, "symmetry": "B2u (∥ b)", "relative_intensity": 10, "raman_active": false, "kinetic_energy": "Ca 81%"}, {"frequency_cm-1": 183, "symmetry": "B3u (∥ a)", "relative_intensity": 2, "raman_active": false, "kinetic_energy": "Ca 69%, O 18%"}, {"frequency_cm-1": 217, "symmetry": "B1u (∥ c)", "relative_intensity": 0, "raman_active": false, "kinetic_energy": "Ca 66%, Cr 23%"}, {"frequency_cm-1": 227, "symmetry": "B1g", "relative_intensity": null, "raman_active": true, "kinetic_energy": "O 92%"}, {"frequency_cm-1": 247, "symmetry": "B3u (∥ a)", "relative_intensity": 5, "raman_active": false, "kinetic_energy": "O 58%, Ca 22%"}, {"frequency_cm-1": 250, "symmetry": "B2u (∥ b)", "relative_intensity": 0, "raman_active": false, "kinetic_energy": "Cr 56%, O 34%"}, {"frequency_cm-1": 254, "symmetry": "Au", "relative_intensity": null, "raman_active": false, "kinetic_energy": "Cr 56%, O 41%"}, {"frequency_cm-1": 270, "symmetry": "B1u (∥ c)", "relative_intensity": 0, "raman_active": false, "kinetic_energy": "Cr 40%, O 31%, Ca 28%"}, {"frequency_cm-1": 313, "symmetry": "B2g", "relative_intensity": null, "raman_active": true, "kinetic_energy": "O 95%"}, {"frequency_cm-1": 327, "symmetry": "B3u (∥ a)", "relative_intensity": 2, "raman_active": false, "kinetic_energy": "O 79%, Cr 19%"}, {"frequency_cm-1": 331, "symmetry": "Au", "relative_intensity": null, "raman_active": false, "kinetic_energy": "O 59%, Cr 31%"}, {"frequency_cm-1": 338, "symmetry": "B3g", "relative_intensity": null, "raman_active": true, "kinetic_energy": "O 81%, B 19%"}, {"frequency_cm-1": 345, "symmetry": "Ag", "relative_intensity": null, "raman_active": true, "kinetic_energy": "O 81%, B 19%"}, {"frequency_cm-1": 351, "symmetry": "B1g", "relative_intensity": null, "raman_active": true, "kinetic_energy": "O 91%"}, {"frequency_cm-1": 361, "symmetry": "B2u (∥ b)", "relative_intensity": 0, "raman_active": false, "kinetic_energy": "Cr 47%, O 41%"}, {"frequency_cm-1": 364, "symmetry": "B2g", "relative_intensity": null, "raman_active": true, "kinetic_energy": "O 95%"}, {"frequency_cm-1": 401, "symmetry": "B1g", "relative_intensity": null, "raman_active": true, "kinetic_energy": "O 76%, B 24%"}, {"frequency_cm-1": 408, "symmetry": "B1u (∥ c)", "relative_intensity": 23, "raman_active": false, "kinetic_energy": "Cr 52%, O 45%"}, {"frequency_cm-1": 413, "symmetry": "B3u (∥ a)", "relative_intensity": 0, "raman_active": false, "kinetic_energy": "O 61%, Cr 28%"}, {"frequency_cm-1": 430, "symmetry": "B3g", "relative_intensity": null, "raman_active": true, "kinetic_energy": "O 73%, B 27%"}, {"frequency_cm-1": 437, "symmetry": "B1u (∥ c)", "relative_intensity": 6, "raman_active": false, "kinetic_energy": "O 78%"}, {"frequency_cm-1": 438, "symmetry": "B2u (∥ b)", "relative_intensity": 3, "raman_active": false, "kinetic_energy": "O 47%, Cr 46%"}, {"frequency_cm-1": 490, "symmetry": "Au", "relative_intensity": null, "raman_active": false, "kinetic_energy": "O 83%"}, {"frequency_cm-1": 491, "symmetry": "Ag", "relative_intensity": null, "raman_active": true, "kinetic_energy": "O 94%"}, {"frequency_cm-1": 499, "symmetry": "B3g", "relative_intensity": null, "raman_active": true, "kinetic_energy": "O 95%"}, {"frequency_cm-1": 511, "symmetry": "B3u (∥ a)", "relative_intensity": 1, "raman_active": false, "kinetic_energy": "O 94%"}, {"frequency_cm-1": 518, "symmetry": "B1u (∥ c)", "relative_intensity": 4, "raman_active": false, "kinetic_energy": "O 67%, Cr 30%"}, {"frequency_cm-1": 519, "symmetry": "B2g", "relative_intensity": null, "raman_active": true, "kinetic_energy": "O 90%"}, {"frequency_cm-1": 544, "symmetry": "B1u (∥ c)", "relative_intensity": 6, "raman_active": false, "kinetic_energy": "O 72%, B 18%"}, {"frequency_cm-1": 546, "symmetry": "B2u (∥ b)", "relative_intensity": 0, "raman_active": false, "kinetic_energy": "O 73%, Cr 16%"}, {"frequency_cm-1": 591, "symmetry": "Ag", "relative_intensity": null, "raman_active": true, "kinetic_energy": "O 93%"}, {"frequency_cm-1": 594, "symmetry": "B3g", "relative_intensity": null, "raman_active": true, "kinetic_energy": "O 81%, B 19%"}, {"frequency_cm-1": 607, "symmetry": "B2g", "relative_intensity": null, "raman_active": true, "kinetic_energy": "B 51%, O 49%"}, {"frequency_cm-1": 625, "symmetry": "B3u (∥ a)", "relative_intensity": 15, "raman_active": false, "kinetic_energy": "O 77%, B 23%"}, {"frequency_cm-1": 632, "symmetry": "B2u (∥ b)", "relative_intensity": 4, "raman_active": false, "kinetic_energy": "O 82%, B 17%"}, {"frequency_cm-1": 633, "symmetry": "Au", "relative_intensity": null, "raman_active": false, "kinetic_energy": "O 98%"}, {"frequency_cm-1": 666, "symmetry": "Ag", "relative_intensity": null, "raman_active": true, "kinetic_energy": "O 100%"}, {"frequency_cm-1": 672, "symmetry": "B1g", "relative_intensity": null, "raman_active": true, "kinetic_energy": "O 54%, B 46%"}, {"frequency_cm-1": 716, "symmetry": "B3g", "relative_intensity": null, "raman_active": true, "kinetic_energy": "O 62%, B 38%", "motion": "stretches B–O"}, {"frequency_cm-1": 718, "symmetry": "B2u (∥ b)", "relative_intensity": 46, "raman_active": false, "kinetic_energy": "O 49%, B 45%", "motion": "stretches B–O"}, {"frequency_cm-1": 727, "symmetry": "B3u (∥ a)", "relative_intensity": 62, "raman_active": false, "kinetic_energy": "B 52%, O 47%", "motion": "stretches B–O"}, {"frequency_cm-1": 727, "symmetry": "Au", "relative_intensity": null, "raman_active": false, "kinetic_energy": "O 51%, B 48%"}, {"frequency_cm-1": 736, "symmetry": "B1g", "relative_intensity": null, "raman_active": true, "kinetic_energy": "O 68%, B 32%", "motion": "stretches B–O"}, {"frequency_cm-1": 759, "symmetry": "B1u (∥ c)", "relative_intensity": 0, "raman_active": false, "kinetic_energy": "O 81%, B 17%"}, {"frequency_cm-1": 769, "symmetry": "B3g", "relative_intensity": null, "raman_active": true, "kinetic_energy": "O 75%, B 25%"}, {"frequency_cm-1": 780, "symmetry": "B2g", "relative_intensity": null, "raman_active": true, "kinetic_energy": "O 69%, B 31%", "motion": "stretches B–O"}, {"frequency_cm-1": 794, "symmetry": "B2u (∥ b)", "relative_intensity": 0, "raman_active": false, "kinetic_energy": "O 84%"}, {"frequency_cm-1": 821, "symmetry": "Ag", "relative_intensity": null, "raman_active": true, "kinetic_energy": "O 90%"}, {"frequency_cm-1": 840, "symmetry": "B1u (∥ c)", "relative_intensity": 0, "raman_active": false, "kinetic_energy": "O 87%"}, {"frequency_cm-1": 898, "symmetry": "Ag", "relative_intensity": null, "raman_active": true, "kinetic_energy": "O 77%, B 23%"}, {"frequency_cm-1": 899, "symmetry": "B2u (∥ b)", "relative_intensity": 48, "raman_active": false, "kinetic_energy": "B 52%, O 48%", "motion": "stretches B–O"}, {"frequency_cm-1": 915, "symmetry": "B3g", "relative_intensity": null, "raman_active": true, "kinetic_energy": "O 56%, B 44%", "motion": "stretches B–O"}, {"frequency_cm-1": 943, "symmetry": "B1u (∥ c)", "relative_intensity": 0, "raman_active": false, "kinetic_energy": "B 56%, O 43%", "motion": "stretches B–O"}, {"frequency_cm-1": 954, "symmetry": "Au", "relative_intensity": null, "raman_active": false, "kinetic_energy": "O 68%, B 29%", "motion": "stretches B–O"}, {"frequency_cm-1": 962, "symmetry": "B1g", "relative_intensity": null, "raman_active": true, "kinetic_energy": "B 82%, O 18%", "motion": "stretches B–O"}, {"frequency_cm-1": 968, "symmetry": "B3u (∥ a)", "relative_intensity": 17, "raman_active": false, "kinetic_energy": "B 88%", "motion": "stretches B–O"}, {"frequency_cm-1": 981, "symmetry": "B1u (∥ c)", "relative_intensity": 14, "raman_active": false, "kinetic_energy": "B 87%", "motion": "stretches B–O"}, {"frequency_cm-1": 993, "symmetry": "B2g", "relative_intensity": null, "raman_active": true, "kinetic_energy": "B 83%, O 17%", "motion": "stretches B–O"}, {"frequency_cm-1": 1017, "symmetry": "Ag", "relative_intensity": null, "raman_active": true, "kinetic_energy": "B 62%, O 38%", "motion": "stretches B–O"}, {"frequency_cm-1": 1100, "symmetry": "B2u (∥ b)", "relative_intensity": 0, "raman_active": false, "kinetic_energy": "B 51%, O 48%", "motion": "stretches B–O"}, {"frequency_cm-1": 1114, "symmetry": "B3g", "relative_intensity": null, "raman_active": true, "kinetic_energy": "B 60%, O 40%", "motion": "stretches B–O"}, {"frequency_cm-1": 1124, "symmetry": "B2u (∥ b)", "relative_intensity": 15, "raman_active": false, "kinetic_energy": "B 67%, O 33%", "motion": "stretches B–O"}, {"frequency_cm-1": 1181, "symmetry": "B3g", "relative_intensity": null, "raman_active": true, "kinetic_energy": "B 63%, O 37%", "motion": "stretches B–O"}, {"frequency_cm-1": 1190, "symmetry": "Ag", "relative_intensity": null, "raman_active": true, "kinetic_energy": "B 74%, O 26%", "motion": "stretches B–O"}, {"frequency_cm-1": 1208, "symmetry": "B1u (∥ c)", "relative_intensity": 100, "raman_active": false, "kinetic_energy": "B 77%, O 22%", "motion": "stretches B–O"}]}, "structure": {"cell": {"a": 7.925, "b": 11.839, "c": 4.483}, "sites": [["Ca", "4e", 0.25, 0.25, 0], ["Cr", "4c", 0, 0, 0], ["B", "4b", 0.25, 0, 0.5], ["B", "8m", 0, 0.1386, 0.4568], ["O", "4g", 0, 0.25, 0.3229], ["O", "8m", 0, 0.1373, 0.7671], ["O", "16o", 0.1476, 0.0742, 0.3075]], "relaxed_in": "r²SCAN+U (U = 1 eV on Cr)", "starting_structure": "a guess, made by putting other elements into another crystal's structure, and relaxing or resizing it with learned potentials"}, "ground_state": {"method": "r²SCAN+U", "program": "dft", "energy_above_hull_meV_per_atom": 0, "magnetic_order": "ferromagnetic", "kind_of_order_is_decided_in_this_method": false}, "notes_on_the_results": {"notes": ["The Born charges, as means over directions and each element's atoms, are 2.60 for Ca, 3.00 for Cr, 2.54 for B and −1.89 for O. A line's dipole needn't follow from the mean Born charges, since their principal values run from 2.22 to 4.06 for Cr, from 1.79 to 3.06 for B and from −3.03 to −1.25 for O.", "The remaining notes are on the crystal's structure and ground state.", "The magnetic order is undecided, since the lowest states are too close to rank with confidence.", "The gap depends on the order: in r²SCAN+U and on the same k-points, another state, with opposed spins and no net moment, has a gap that is 0.41 eV wider."]}, "run_times": {"this_property": ["r²SCAN+U finite-difference Γ-point phonons with their ground state (24 atoms, 54 k-points, spin-polarised): 2.9 min on 16 vCPUs (AMD EPYC).", "r²SCAN+U single point with Berry-phase polarisation, 3 runs (24 atoms, 80 k-points, spin-polarised): 19 to 29 s each on 4 vCPUs, summing to 77 s.", "r²SCAN+U single point with Berry-phase polarisation, 21 runs (24 atoms, 80 k-points, spin-polarised): 13 to 25 s each on 16 vCPUs, summing to 5.7 min.", "HSE06 single point (24 atoms, 12 k-points, spin-polarised): 20 s on 16 vCPUs (AMD EPYC).", "HSE06 DFPT permittivity and Born charges with their ground state (24 atoms, 12 k-points, further k-points of its own for the field's response, spin-polarised): 3.0 min on 16 vCPUs (AMD EPYC).", "Together these used 3.3 vCPU-hours."]}}